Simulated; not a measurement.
{"formula": "MnPO4", "space_group": "C2/c", "property": "band gap", "method": {"name": "HSE06, without phonons or spin–orbit coupling", "program": "dft", "known_error": "In our tests on 44 magnetic insulators of 3d metals, HSE06 missed the measured gap, mostly an edge of absorption, by 0.7 eV on average, and was usually too wide."}, "notes": ["Excitations within a partly filled d shell can absorb light far below this gap.", "Coordinates of k are in the reciprocal axes of the conventional cell.", "The remaining notes are on the crystal's structure and ground state.", "r²SCAN+U can choose the wrong magnetic order, or give one to a crystal that really has none."], "structure": {"cell": {"a": 5.284, "b": 7.711, "c": 6.525, "beta": 95.71}, "sites": [["Mn", "4a", 0, 0, 0], ["P", "4e", 0, 0.3463, 0.25], ["O", "8f", 0.0032, 0.2389, 0.0546], ["O", "8f", 0.2401, 0.4643, 0.2676]], "relaxed_in": "r²SCAN+U (U = 1.7 eV on Mn)", "starting_structure": "a calculated one from the Alexandria database"}, "values": {"band_gap_eV": 2.74, "gap_type": "direct", "valence_top_at": "zone-boundary point k = (0, 1, 0)", "conduction_bottom_at": "zone-boundary point k = (0, 1, 0)", "least_direct_gap_eV": 2.74, "sizes_of_the_largest_moments_within_atomic_spheres_μB": {"Mn": 3.31}}, "ground_state": {"method": "r²SCAN+U", "program": "dft", "energy_above_hull_meV_per_atom": 0, "band_gap_eV": 1.29, "magnetic_order": "ferromagnetic"}, "notes_on_the_results": {"notes": ["Both edges belong to the majority spin.", "The conduction bands are as low at Γ, to within 0.01 eV.", "The remaining notes are on the crystal's structure and ground state.", "The gap depends on the magnetic order: on the k-points of the final runs in r²SCAN+U, an order with opposed spins at +5.0 meV per Mn has a gap about 0.4 eV wider than the given order's."]}, "run_times": {"this_property": ["HSE06 single point with band energies (12 atoms, 63 k-points, bands at 6 k-points, spin-polarised): 24 s on 16 vCPUs (AMD EPYC)."]}}